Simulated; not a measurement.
{"formula": "C6H8AuN3", "space_group": "C2/m", "property": "band gap", "method": {"name": "HSE06, without phonons or spin–orbit coupling, but for the values that name the coupling", "program": "dft", "known_error": ""}, "notes": ["The change that spin–orbit coupling makes to the gap is from HSE06 made self-consistent with it.", "Coordinates of k are in the reciprocal axes of the conventional cell."], "values": {"band_gap_eV": 2.42, "gap_type": "direct", "valence_top_at": "zone-boundary point k = (1, 0, −0.5)", "conduction_bottom_at": "zone-boundary point k = (1, 0, −0.5)", "least_direct_gap_eV": 2.42, "band_gap_with_spin_orbit_eV": 2.24, "least_direct_gap_with_spin_orbit_eV": 2.24}, "structure": {"cell": {"a": 15.543, "b": 6.16, "c": 7.901, "beta": 107.56}, "sites": [["Au", "2a", 0, 0, 0], ["Au", "2b", 0, 0.5, 0], ["C", "4i", 0.0576, 0, 0.2609], ["C", "4i", 0.2192, 0, 0.9197], ["C", "4i", 0.2478, 0, 0.0998], ["C", "4i", 0.2965, 0, 0.6834], ["C", "4i", 0.371, 0, 0.0069], ["C", "4i", 0.3993, 0, 0.3326], ["N", "4i", 0.0948, 0, 0.4127], ["N", "4i", 0.2956, 0, 0.866], ["N", "4i", 0.3408, 0, 0.1504], ["H", "4i", 0.1522, 0, 0.8262], ["H", "4i", 0.2102, 0, 0.1944], ["H", "4i", 0.3665, 0, 0.684], ["H", "4i", 0.4687, 0, 0.3282], ["H", "8j", 0.1117, 0.3538, 0.5984], ["H", "8j", 0.238, 0.3566, 0.3851]], "relaxed_in": "r²SCAN+rVV10", "starting_structure": "a measured one from the Crystallography Open Database"}, "ground_state": {"method": "r²SCAN+rVV10", "program": "dft", "energy_above_hull_meV_per_atom": 231, "band_gap_eV": 1.85, "band_gap_with_spin_orbit_eV": 1.69, "magnetic_order": "none"}, "run_times": {"this_property": ["HSE06 single point with band energies, 2 runs (36 atoms): 8 s (15 k-points, bands at 1 k-point) and 51 s (36 k-points, bands at 2 k-points) on 16 vCPUs.", "HSE06+SOC single point with band energies (36 atoms, 15 k-points, bands at 1 k-point): 60 s on 32 vCPUs (Intel Xeon).", "Together these used 48 vCPU-minutes."]}}